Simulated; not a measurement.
{"property": "adsorption energy", "adsorbate": "MoF6", "adsorbate_name": "molybdenum hexafluoride", "adsorbate_formula": "F6Mo", "surface": "bare Ru(0001)", "series": ["Adsorption of compounds of Mo on bare Ru(0001), changing the ligands", "Adsorption of the compounds MF6 on bare Ru(0001), changing the central atom M", "Adsorption of MoF6 on the close-packed faces of bare metals, changing the metal", "Adsorption of MoF6 on the metals, nitrides and oxides that meet in selective deposition, changing the surface", "Adsorption of MoF6 on Ru(0001), changing how the surface is ended"], "definition": "The energy of the slab with one adsorbate, less those of the relaxed clean slab and the free adsorbate, so that a negative one means binding. It has no zero-point, thermal or spin–orbit term.", "method": "Plane-wave PAW DFT, with a dipole correction and Gaussian smearing of 0.2 eV, extrapolated to none. r²SCAN+rVV10 relaxed the slabs at a cutoff of 570 eV with a shifted 2×2 mesh, and their energies are single points with a shifted 3×3 mesh. rev-vdW-DF2 and vdW-DF2 each relaxed the lowest structure and its references again, with no search of its own (so a looser form may be lower in it) and with the slab scaled to its own lattice, at 510 eV (570 for vdW-DF2). The free adsorbate is in a box, at Γ with 0.01 eV of smearing. The DFT code's cutoffs are the middle of a smooth edge, and its single points have its search for lower electronic states. The slab's runs have no spin, and that with the adsorbate was tested for a magnetic state.", "slab": "The slab was cut from the bulk crystal, with 4 atomic layers. The lowest 2 are held at the bulk's places. Its cell has 64 Ru, and one adsorbate on one side, which is 0.99 per nm².", "search": "The learned potential PET-MAD with D3 and another learned potential proposed poses from 240 starts and 48 further moves. DFT took a few steps in 9 trials, and went on to relax 3. The search was for the whole molecule, and didn't look for its reactions, whose products may lie much lower. Starts were put in contact, so a barrier may lie between the gas and a structure here.", "known_errors": "Against 16 measured energies of NH₃ and small organic molecules on Cu, Ag, Au and Pt, r²SCAN+rVV10 failed our check. It missed them by 0.22 eV on average (31% of their mean), always binding too strongly, and changes between like cases by 0.22 eV (42%). The other methods' errors in the energies were 11% in rev-vdW-DF2, 34% in vdW-DF2 and 55% in RPBE (4 cases). None of those adsorbates had F or Mo. Against the RPA on its own structures, on Cu, Ru, Mo and TiN, r²SCAN+rVV10 bound molecules more strongly by 0.42 eV on average (44%, in 38 cases), and atoms and radicals by 0.45 eV (12%, in 17). rev-vdW-DF2 did so by 21% and 13%. In 70 random cases, two searches that were at least as thorough as this one differed by over 0.05 eV in five (by up to 1.2 eV, or about 50%), and in a sixth only one of them found a minimum with the molecule whole. So a lower structure is missed in a few per cent or more. In 25 cases, 1.3 to 2 times the area moved the energy by 0.02 eV on average (1%), and 0.19 at most. On ten metallic faces two more held layers moved CO's and O's energies by 0.06 eV on average (2%), and by 0.13 at most.", "adsorption_energy_eV": {"r²SCAN+rVV10": -2.33, "rev-vdW-DF2": -1.58, "vdW-DF2": -1.19}, "lower_product_from_another_start": {"about": "So in r²SCAN+rVV10 the whole adsorbate is at best metastable. The barrier to this wasn't calculated and may be high, and other products may lie lower.", "binding": "It is split into F5Mo (bonded to the surface's Ru) and F (bonded to the surface's Ru). Within the adsorbate 1 Mo–F bond opened.", "energy_from_the_same_zero_eV": {"r²SCAN+rVV10": -2.74, "rev-vdW-DF2": -1.97, "vdW-DF2": -1.79}}, "log10_of_the_desorption_rate_per_s": {"about": "Only an estimate, which takes the binding energy for the barrier. Its prefactor of 1e16 per second is assumed, and could be off by two or three powers of ten. Each 0.1 eV of error in the energy is about another, and r²SCAN+rVV10 mostly binds too strongly, so the true rate is probably higher, and may lie outside the range. A reaction may come first.", "150 °C": {"r²SCAN+rVV10": -12, "range_over_the_functionals": [-12, 2]}, "300 °C": {"r²SCAN+rVV10": -4, "range_over_the_functionals": [-4, 6]}}, "in_r²SCAN+rVV10": {"geometry": {"about": "A bond here is a distance within 0.4 Å of the sum of two covalent radii, or 0.3 Å with H.", "binding": "Its Mo is bonded to 1 Ru of the surface; 5 of its F are each bonded to 1 Ru of the surface.", "bonds_to_the_surface": {"adsorbate Mo (which had bonds to 6 F) to surface Ru": {"ang": [2.47], "bond_index_ICOBI": [0.67]}, "adsorbate F (which had bonds to 1 Mo) to surface Ru": {"ang": [2.12, 2.15, 2.15, 2.19, 2.19], "bond_index_ICOBI": [0.2, 0.2, 0.2, 0.2, 0.2]}}, "height_of_its_lowest_F_over_the_outermost_Ru_ang": 1.97, "its_most_changed_bonds_free_and_adsorbed_ang": {"Mo–F": [[1.829, 2.096], [1.829, 2.089], [1.829, 2.032], [1.829, 1.981]]}, "largest_move_in_the_slab_but_for_H_ang": {"Ru": 0.18}, "shortest_distance_to_its_periodic_images_ang": 6.85}, "parts_of_the_energy_eV": {"straining_the_slab": 0.32, "straining_the_adsorbate": 4.81, "joining_the_two_in_those_shapes": -7.46}, "rVV10's_term_within_the_whole_eV": -0.64, "bader_charges_e": {"net_on_the_adsorbate's_atoms": -1.46, "at_its_closest_bonds_before_and_after": {"adsorbate Mo (which had bonds to 6 F)": [3.25, 2.32], "adsorbate F (which had bonds to 1 Mo)": [-0.54, -0.62], "surface Ru": [-0.06, 0.12]}}, "dipole_of_the_free_adsorbate_debye": 0.0, "work_function_clean_and_covered_eV": [5.15, 6.14], "d_band_centre_of_the_clean_site_from_the_fermi_level_eV": {"Ru": -1.59}, "other_relaxed_structures": [{"binding": "3 of its F are each bonded to 1 Ru of the surface.", "closest_bonds": ["adsorbate F (which had bonds to 1 Mo) to surface Ru, 2.17 Å", "adsorbate F (which had bonds to 1 Mo) to surface Ru, 2.17 Å"]}], "structure": {"about": "In Å, from the slab's nearest atom, with z along the outward normal.", "cell_ang": [[10.788, 0.0, 0.0], [-5.394, 9.343, 0.0], [0.0, 0.0, 27.0]], "adsorbate": ["Mo 0.00 -1.33 2.09", "F 0.01 -1.07 3.95", "F -1.97 -0.62 2.10", "F 1.22 -2.88 2.19", "F 1.97 -0.61 2.09", "F -1.22 -2.89 2.19", "F -0.01 0.70 2.00"], "nearest_atoms_of_the_slab": ["Ru 0.00 0.00 0.00", "Ru 1.38 -2.55 0.07", "Ru -1.39 -2.56 0.07", "Ru 2.69 -0.19 0.07", "Ru -2.70 -0.19 0.07", "Ru -1.38 2.20 0.00", "Ru 1.38 2.20 -0.01", "Ru -0.01 -4.92 0.01", "Ru 2.69 -4.85 0.00", "Ru -2.70 -4.85 0.01", "Ru 4.07 -2.52 0.01", "Ru -4.08 -2.53 0.02"]}}, "as_the_other_functionals_relaxed_it": {"rev-vdW-DF2": {"lattice_longer_by_percent": 0.5, "bond_from_its_Mo_to_Ru_ang": 2.49}, "vdW-DF2": {"lattice_longer_by_percent": 3.6, "bond_from_its_Mo_to_Ru_ang": 2.57}}, "orbital_levels_from_the_vacuum_eV": {"about": "An empty level within 1.2 eV of the vacuum is left out.", "r²SCAN+rVV10": {"free_adsorbate": {"highest_filled": -11.13, "lowest_empty": -6.26}}}, "runs_below": "They are those on the slab with its adsorbate, and any that ran out of memory. The references' had like inputs, and are left out with their warnings. The first steps were stopped after six on purpose, which the DFT code can call a failure.", "run_times": ["relaxations with a learned potential, and not DFT (71 atoms): 15 s on one shared H100.", "search for poses with the learned potential PET-MAD-S 1.6.0 and D3 (71 atoms): 969 s on 16 vCPUs (AMD EPYC).", "r²SCAN+rVV10 first steps from several poses in the DFT code, 3 runs (71 atoms): 174 to 695 s each on 8 vCPUs (AMD EPYC).", "r²SCAN+rVV10 relaxation (71 atoms): 280 s on 8 vCPUs (AMD EPYC).", "r²SCAN+rVV10 single point (71 atoms): 814 s on 16 vCPUs (AMD EPYC).", "r²SCAN+rVV10 single point, 2 runs (71 atoms): 336 to 412 s each on 8 vCPUs (AMD EPYC).", "rev-vdW-DF2 relaxation, 2 runs (71 atoms): 92 to 129 s each on 8 vCPUs (AMD EPYC).", "rev-vdW-DF2 single point, 2 runs (71 atoms): 68 s each on 8 vCPUs (AMD EPYC).", "vdW-DF2 relaxation, 2 runs (71 atoms): 140 to 324 s each on 8 vCPUs (AMD EPYC).", "vdW-DF2 single point, 2 runs (71 atoms): 94 to 100 s each on 8 vCPUs (AMD EPYC)."]}